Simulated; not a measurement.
{"formula": "ErZnIn", "space_group": "P6_3/mmc", "property": "electric field gradients and quadrupole couplings", "method": {"name": "r²SCAN", "program": "our DFT code", "known_error": "In our tests on 74 crystals, 83 quadrupole couplings of various elements lay typically 10% from the measured ones, and within 25% four times in five, though small ones can be far off."}, "notes": ["The gradients are for atoms at rest. Vzz is the tensor's principal value of largest size. A coupling is the size of eQVzz/h, for the isotope's tabulated quadrupole moment Q (Stone, IAEA, INDC(NDS)-0833, 2021).", "Spin–orbit coupling is left out, which can move the gradients at and beside In. In our tests it moved some heavy elements' by next to nothing, and Bi's in Bi₂Se₃ by over half.", "In our tests on five metals of lanthanides with 4f in the core, each relaxed in both codes, our DFT code's and VASP's gradients at atoms other than the lanthanide and Pt differed by up to a quarter, and small ones and their asymmetries by more.", "Any hyperfine field from the 4f moments of Er is left out.", "The remaining notes are on the crystal's structure and ground state.", "A real form can lie above another if it is made at high pressure or temperature. DFT can also misrank two forms, as r²SCAN puts rutile above anatase, and hcp Co above bcc.", "Er is calculated as trivalent, with its 4f electrons held in the core, so their moment and levels are left out. Its PAW file is pslibrary's, regenerated with an added f projector that was set by agreement with VASP."], "caution": "Some of these results are doubtful; see the notes after them.", "values": {"sites": {"Er": {"Vzz_1e21_V_per_m2": null}, "Zn": {"Vzz_1e21_V_per_m2": 5.18, "asymmetry": 0.0, "isotope": "67Zn", "quadrupole_coupling_size_MHz": 15.3, "highest_NQR_line_MHz": 4.58}, "In": {"Vzz_1e21_V_per_m2": 8.32, "asymmetry": 0.0, "Vzz_axis": "along c", "isotope": "115In", "quadrupole_coupling_size_MHz": 155, "highest_NQR_line_MHz": 25.9}}}, "structure": {"cell": {"a": 4.597, "c": 7.17}, "sites": [["Er", "2a", 0, 0, 0], ["Zn", "2c", "1/3", "2/3", 0.25], ["In", "2d", "1/3", "2/3", 0.75]], "relaxed_in": "r²SCAN", "starting_structure": "a calculated one from the Materials Project"}, "ground_state": {"method": "r²SCAN", "program": "our DFT code", "energy_above_hull_meV_per_atom": 53, "magnetic_order_without_4f_moments": "none"}, "notes_on_the_results": {"notes": ["In 10²¹ V/m², Vzz comes out as −8.6 (asymmetry 0.00) at Er. That isn't given as a value, since the 4f electrons are frozen as a round shell, which leaves out their own gradient.", "At In, a coarser mesh of k-points changes the gradient by 6%.", "By Löwdin's projections, In's p orbital along the axis of Vzz holds 0.97 electrons, and the two across it 1.03 each on average. These counts move charge from anions to cations, so they compare only between sites with like neighbours, and to about 0.03 electron. In our tests an imbalance of under 0.2 electron followed the gradient poorly.", "At Zn, a coarser mesh of k-points may change the gradient by up to a quarter, or by 0.04 × 10²¹ V/m² where it is small.", "The remaining notes are on the crystal's structure and ground state.", "The crystal lies 53 meV per atom above another structure of this formula, one built by analogy with a form of ErZnGa, in space group P6_3mc."]}, "run_times": {"this_property": ["Our DFT code, r²SCAN single point with electric field gradients (6 atoms, 3,888 k-points): 13 s on 16 vCPUs (AMD EPYC).", "Our DFT code, r²SCAN single point with electric field gradients (6 atoms, 1,764 k-points): 16 s on 4 vCPUs (AMD EPYC).", "Our DFT code, r²SCAN single point (6 atoms, 847 k-points): 10 s on 4 vCPUs (AMD EPYC).", "Together these used 5.2 vCPU-minutes."]}}